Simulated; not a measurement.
{"formula": "C7H5BrO2", "space_group": "P2_1/c", "property": "spin–orbit splittings at the band edges", "method": {"name": "r²SCAN with spin–orbit coupling", "program": "dft", "known_error": "In our tests on 11 semiconductors with no atom heavier than tellurium, r²SCAN's split-off energies were typically 5% under the measured ones (in Carrier and Wei, arXiv:cond-mat/0403409), while its gaps are usually too narrow, and its spin splittings have had only one test against measurement (Sakano et al., arXiv:1205.3005)."}, "notes": ["The bands, and so the gap, were made self-consistent with spin–orbit coupling, with no atom moved.", "The crystal has an inversion, which with time reversal keeps every level twofold, so no band's spins are split.", "Coordinates of k are in the reciprocal axes of the conventional cell.", "The remaining notes are on the crystal's structure and ground state.", "In a crystal of molecules, the gap in r²SCAN+rVV10 was typically 35 to 45% narrower than by G₀W₀ in our tests."], "values": {"r²SCAN_gap_without_the_coupling_eV": 2.4, "r²SCAN_gap_with_the_coupling_eV": 2.39, "valence_top_at": "near k = (0, 0.25, 0)", "conduction_bottom_at": "zone-boundary point k = (0.5, 0, 0)", "valence_spin_splitting_meV": 0, "valence_spin_splitting_coefficient_α_eV_Å": 0, "conduction_spin_splitting_meV": 0, "conduction_spin_splitting_coefficient_α_eV_Å": 0}, "structure": {"cell": {"a": 11.094, "b": 3.833, "c": 16.868, "beta": 118.9}, "sites": [["C", "4e", 0.044, 0.1787, 0.3678], ["C", "4e", 0.1611, 0.07, 0.4537], ["C", "4e", 0.1645, 0.1782, 0.5339], ["C", "4e", 0.2729, 0.6186, 0.959], ["C", "4e", 0.2772, 0.1069, 0.6175], ["C", "4e", 0.3866, 0.6865, 0.0425], ["C", "4e", 0.3892, 0.5747, 0.1216], ["H", "4e", 0.0377, 0.0684, 0.3055], ["H", "4e", 0.0785, 0.1746, 0.0298], ["H", "4e", 0.2051, 0.1421, 0.184], ["H", "4e", 0.4739, 0.6721, 0.5467], ["H", "4e", 0.479, 0.627, 0.1865], ["O", "4e", 0.0429, 0.6142, 0.6365], ["O", "4e", 0.2847, 0.2133, 0.6963], ["Br", "4e", 0.2744, 0.7132, 0.3535]], "relaxed_in": "r²SCAN+rVV10", "starting_structure": "a measured one from the Crystallography Open Database"}, "ground_state": {"method": "r²SCAN+rVV10", "program": "dft", "energy_above_hull_meV_per_atom": 276, "magnetic_order": "none"}, "notes_on_the_results": {"notes": ["Without the coupling, neither edge is a threefold level that lies clear of the other bands, so no split-off energy is given.", "The remaining notes are on the crystal's structure and ground state.", "Its volume ends 8% smaller than in the measured structure from which it began. The calculation leaves out thermal and zero-point expansion."]}, "run_times": {"this_property": ["r²SCAN single point, 2 runs (60 atoms): 5 s (18 k-points) and 9 s (72 k-points) on 16 vCPUs (AMD EPYC).", "r²SCAN single point with band energies, 3 runs (60 atoms, 18 k-points): from 11 s (bands at 54 k-points) to 20 s (bands at 39 k-points) on 16 vCPUs, summing to 49 s.", "r²SCAN+SOC single point with band energies (60 atoms, 18 k-points, with a search for the band edges over many further k-points): 20 s on 16 vCPUs (AMD EPYC).", "Together these used 22 vCPU-minutes."]}}